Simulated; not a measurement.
{"material": "amorphous Hf₀.₆Pr₀.₄O₁.₃₁N₀.₃₃ on monolayer MoSe₂", "family": "amorphous insulators on monolayer channels", "design": {"channel": "MoSe2", "host": "Hf", "guest": "Pr", "share": 0.4, "nitrogen": 0.2}, "what": "one periodic stack of amorphous Hf₀.₆Pr₀.₄O₁.₃₁N₀.₃₃ and monolayer MoSe₂, with two interfaces", "formula": "Hf27Mo12Pr18H8N16O61Se24", "method": "A stack is periodic, with one perfect trigonal prismatic sheet of 12 formula units between the two faces of a film of the insulator. The film was melted and quenched alone by the learned potential PET-MAD, with every mass set to 25 u, and four hydrogens on each face, which extra anions balance (two H₂O in an oxide). Restraints kept it within 21 Å, the anions apart, and each hydrogen on an anion near its face. That potential, with D3's dispersion, laid the sheet on the film and set the stack's height. Then r²SCAN+rVV10 relaxed its atoms for up to about eight steps at Γ, and r²SCAN at one other k-point lined up the sheet and the film's middle by the potentials at their atoms. The insulator's edges are medians over 6 cells of the glass alone, which PET-MAD quenched and r²SCAN relaxed. They are from PBE0 with 1/ε∞ of exact exchange, in one snapshot of PET-MAD's zero-point and 300 K vibrations. The sheet is cut from the 2H crystal, as r²SCAN+rVV10 relaxes that. Its edges are the free sheet's in HSE06, each moved as spin–orbit coupling moves r²SCAN's. The code is our DFT code, but for the crystal, the spin–orbit shifts and the glass's ε∞, which are VASP's.", "check_against_measurements": {"summary": "This method failed its check, against 20 barriers for holes by photoemission on MoS₂ and WS₂ of one or more layers. A change of insulator was 1.31 eV off (root mean square), where 0.5 was allowed and predicting no change gives 1.28. The values were 1.0 eV off, and the worst, one each of TiO₂ and ZnO, 2.5 eV. Three changes of channel on silica were 0.95 eV off, against 0.57. Six conduction edges by internal photoemission were from 0.4 eV too low to 1.4 eV too high. These figures are from before hydrogen was tethered to the anions in the melt. The channel's gap, which the barrier for electrons subtracts, is unchecked, as are the density, the permittivity and the bonds.", "properties": {}}, "known_limit": "Where our DFT code holds a lanthanide's 4f shell in the core, it uses pslibrary's PAW files with an added f projector. That projector was set by agreement with VASP, so a repeat in VASP isn't wholly independent.", "caveats": ["The barriers rest on the dipoles of the film's faces, which the potential and the assumed amount of hydrogen set, and the standard errors leave that out. The potential feels no long-range field, and nothing keeps a film unpolarised. So a stack's barriers are for the film's middle, between faces whose own can differ by 2 eV. An insulator that is grown on a sheet may meet it quite differently, and its screening of the sheet's gap isn't included.", "A stack has a gap if r²SCAN gives it over 0.3 eV at its one k-point. The others are averaged in, and the mean is unsound if they are the majority.", "The learned potential treated Pr as La. DFT has Pr with its 4f shell in the core, so the edges leave out any 4f levels.", "By our own rule, a cell is partly crystallised if its cations' strongest Bragg peak is over half a perfect crystal's. Glassy ones have 0.15 to 0.4 of it, and some lie between.", "The hybrid's gaps of these glasses can miss those of real films by about 2 eV either way. Silica's is 9.9 eV against a measured 8.9 (Afanas'ev and Stesmans, 2000).", "The quick quench leaves defects in some films, such as molecules of water, or silicon with under four anions."], "this_stack": {"electron_barrier_ev": 2.275, "hole_barrier_ev": 0.311, "r2scan_gap_at_one_k_point_ev": 1.003}, "mean_of_all_stacks": {"electron_barrier_ev": 2.563, "hole_barrier_ev": 0.029, "percent_with_a_gap": 93.75}, "partly_crystallised": false, "strongest_bragg_peak_of_the_cations": 0.25, "closest_pair_across_without_hydrogen": {"atoms": "Se–O", "angstrom": 2.94}, "hydrogens_on_no_anion": 0, "oxygens_with_two_or_more_hydrogens": 1, "quench_ps": 14.4, "structure_from_learned_potential": {"lattice_angstrom": [[11.46, 0.0, 0.0], [-5.73, 9.924, 0.0], [0.0, 0.0, 25.483]], "sites_fractional": [["Mo", 0.154, 0.6769, 0.0629], ["Se", 0.8202, 0.343, 0.9977], ["Se", 0.8211, 0.3433, 0.1276], ["Mo", 0.3189, 0.0101, 0.0642], ["Se", 0.9883, 0.6761, 0.9968], ["Se", 0.9871, 0.6777, 0.1271], ["Mo", 0.1536, 0.1756, 0.061], ["Se", 0.8213, 0.8423, 0.9959], ["Se", 0.8207, 0.846, 0.124], ["Mo", 0.3204, 0.5105, 0.0619], ["Se", 0.9881, 0.1783, 0.9955], ["Se", 0.9855, 0.1727, 0.1247], ["Mo", 0.4871, 0.8434, 0.0622], ["Se", 0.1525, 0.5093, 0.9981], ["Se", 0.1538, 0.509, 0.1272], ["Mo", 0.4867, 0.3439, 0.0629], ["Se", 0.157, 0.0102, 0.9968], ["Se", 0.1509, 0.0104, 0.1279], ["Mo", 0.6533, 0.6763, 0.0613], ["Se", 0.322, 0.3442, 0.9968], ["Se", 0.3178, 0.343, 0.126], ["Mo", 0.8202, 0.0109, 0.0597], ["Se", 0.4879, 0.6772, 0.9972], ["Se", 0.488, 0.6765, 0.127], ["Mo", 0.6541, 0.1761, 0.0631], ["Se", 0.3197, 0.8463, 0.9992], ["Se", 0.3211, 0.8431, 0.128], ["Mo", 0.8218, 0.5107, 0.0624], ["Se", 0.4854, 0.1754, 0.9992], ["Se", 0.4881, 0.1779, 0.1282], ["Mo", 0.9896, 0.8443, 0.0612], ["Se", 0.6537, 0.5087, 0.9972], ["Se", 0.6548, 0.5117, 0.127], ["Mo", 0.9871, 0.3423, 0.0621], ["Se", 0.6514, 0.011, 0.9965], ["Se", 0.6558, 0.0086, 0.1262], ["O", 0.1106, 0.0965, 0.7837], ["Hf", 0.7229, 0.486, 0.363], ["Hf", 0.677, 0.6411, 0.5143], ["Pr", 0.3592, 0.6837, 0.3196], ["N", 0.5615, 0.5082, 0.3703], ["Hf", 0.6609, 0.9885, 0.2753], ["O", 0.8558, 0.6804, 0.8237], ["N", 0.9251, 0.934, 0.6711], ["O", 0.3709, 0.539, 0.2644], ["O", 0.8961, 0.5553, 0.4053], ["Pr", 0.941, 0.9168, 0.2979], ["N", 0.4309, 0.7289, 0.7835], ["O", 0.444, 0.8787, 0.2614], ["O", 0.001, 0.1537, 0.4335], ["N", 0.2863, 0.0668, 0.6494], ["O", 0.8249, 0.2698, 0.5255], ["N", 0.7138, 0.758, 0.4519], ["O", 0.9467, 0.2831, 0.8326], ["Pr", 0.0795, 0.8506, 0.6668], ["O", 0.8414, 0.0225, 0.259], ["O", 0.1082, 0.8492, 0.4897], ["O", 0.9369, 0.5673, 0.6072], ["Pr", 0.9498, 0.9351, 0.467], ["O", 0.666, 0.0216, 0.5977], ["Pr", 0.2239, 0.313, 0.2604], ["O", 0.4505, 0.6511, 0.3988], ["Hf", 0.6626, 0.7236, 0.3745], ["O", 0.8202, 0.7326, 0.2376], ["O", 0.1969, 0.4099, 0.4667], ["Hf", 0.3955, 0.4475, 0.4168], ["N", 0.3237, 0.6915, 0.8953], ["Hf", 0.6236, 0.0895, 0.5317], ["Hf", 0.5037, 0.7401, 0.8567], ["O", 0.0982, 0.3516, 0.5665], ["O", 0.4394, 0.0943, 0.4664], ["O", 0.8191, 0.9422, 0.3722], ["Hf", 0.1878, 0.9665, 0.8146], ["N", 0.3557, 0.5946, 0.5988], ["O", 0.9978, 0.2885, 0.234], ["O", 0.6457, 0.3186, 0.8843], ["O", 0.4051, 0.3822, 0.8337], ["Pr", 0.8881, 0.1228, 0.6182], ["N", 0.6555, 0.9338, 0.853], ["N", 0.1233, 0.8294, 0.7563], ["O", 0.6133, 0.7613, 0.5499], ["O", 0.8347, 0.1269, 0.7179], ["Hf", 0.2931, 0.2764, 0.7777], ["O", 0.3618, 0.2582, 0.4359], ["Hf", 0.5278, 0.3118, 0.4873], ["O", 0.156, 0.5632, 0.3694], ["O", 0.3156, 0.2932, 0.5733], ["Hf", 0.8411, 0.4276, 0.4682], ["O", 0.6541, 0.3216, 0.423], ["Hf", 0.282, 0.7742, 0.7618], ["O", 0.8662, 0.3093, 0.6426], ["O", 0.4342, 0.3371, 0.2414], ["Hf", 0.5024, 0.0586, 0.4011], ["O", 0.3574, 0.1339, 0.784], ["O", 0.9356, 0.0824, 0.531], ["O", 0.1099, 0.6165, 0.8077], ["O", 0.6082, 0.6049, 0.7451], ["O", 0.0942, 0.2142, 0.6754], ["Pr", 0.5858, 0.5578, 0.2585], ["N", 0.4758, 0.4872, 0.4959], ["Hf", 0.5111, 0.7986, 0.5998], ["O", 0.956, 0.2423, 0.3397], ["Pr", 0.1211, 0.7358, 0.4166], ["Pr", 0.5191, 0.2018, 0.2644], ["Pr", 0.3086, 0.9946, 0.5488], ["N", 0.4504, 0.8919, 0.5405], ["O", 0.8718, 0.6706, 0.7056], ["N", 0.5464, 0.2078, 0.5515], ["Hf", 0.7579, 0.7613, 0.7079], ["Hf", 0.4315, 0.1334, 0.71], ["Hf", 0.8273, 0.1151, 0.39], ["N", 0.2446, 0.3347, 0.3601], ["O", 0.8016, 0.4381, 0.7777], ["O", 0.8704, 0.7651, 0.5434], ["Hf", 0.0771, 0.4329, 0.7916], ["O", 0.4083, 0.121, 0.3501], ["Hf", 0.9688, 0.0659, 0.7293], ["Pr", 0.7188, 0.3717, 0.6089], ["O", 0.1559, 0.7991, 0.5894], ["Pr", 0.62, 0.9511, 0.7565], ["O", 0.6023, 0.7825, 0.307], ["Pr", 0.8405, 0.8583, 0.8604], ["O", 0.1707, 0.1031, 0.2965], ["O", 0.684, 0.4099, 0.293], ["N", 0.725, 0.482, 0.5128], ["O", 0.6041, 0.7858, 0.6715], ["O", 0.2229, 0.4074, 0.7657], ["N", 0.6215, 0.2579, 0.6879], ["Pr", 0.0897, 0.5024, 0.6372], ["Pr", 0.7368, 0.1739, 0.8683], ["Hf", 0.9948, 0.6911, 0.5451], ["O", 0.6573, 0.0434, 0.4508], ["O", 0.812, 0.8925, 0.7675], ["Hf", 0.2458, 0.1416, 0.3703], ["Pr", 0.6286, 0.481, 0.8243], ["Hf", 0.9469, 0.6334, 0.7729], ["O", 0.6259, 0.666, 0.8689], ["O", 0.0639, 0.9308, 0.8711], ["Hf", 0.305, 0.4461, 0.5445], ["O", 0.9183, 0.3146, 0.4327], ["O", 0.6521, 0.0695, 0.3455], ["Hf", 0.263, 0.2277, 0.6466], ["Hf", 0.9954, 0.2613, 0.5001], ["Hf", 0.7848, 0.2865, 0.7277], ["O", 0.4172, 0.9489, 0.7245], ["O", 0.6549, 0.1279, 0.2353], ["O", 0.0262, 0.5764, 0.4926], ["N", 0.387, 0.319, 0.7063], ["O", 0.8052, 0.6913, 0.3421], ["O", 0.9936, 0.4326, 0.7255], ["O", 0.6689, 0.1585, 0.7853], ["Pr", 0.5093, 0.7973, 0.4696], ["Hf", 0.0992, 0.3736, 0.3876], ["O", 0.3789, 0.8632, 0.4016], ["O", 0.1022, 0.9589, 0.3917], ["Pr", 0.4103, 0.5749, 0.7112], ["O", 0.2412, 0.6561, 0.6992], ["O", 0.3162, 0.8967, 0.8358], ["H", 0.9291, 0.1955, 0.2452], ["H", 0.957, 0.3098, 0.2056], ["H", 0.414, 0.8805, 0.2261], ["H", 0.8414, 0.757, 0.2012], ["H", 0.3031, 0.6742, 0.9337], ["H", 0.2339, 0.649, 0.8762], ["H", 0.3222, 0.8482, 0.8665], ["H", 0.5784, 0.293, 0.9112]]}, "structure_after_r2scan": {"lattice_angstrom": [[11.46, 0.0, 0.0], [-5.73, 9.924, 0.0], [0.0, 0.0, 25.483]], "sites_fractional": [["Mo", 0.1355, 0.6674, 0.0589], ["Se", 0.8022, 0.3335, 0.9938], ["Se", 0.8027, 0.3336, 0.1245], ["Mo", 0.3018, 0.0007, 0.0602], ["Se", 0.9696, 0.6663, 0.9926], ["Se", 0.9693, 0.6687, 0.1236], ["Mo", 0.1352, 0.1662, 0.0576], ["Se", 0.8032, 0.8323, 0.9914], ["Se", 0.8032, 0.8372, 0.1202], ["Mo", 0.3022, 0.5006, 0.0586], ["Se", 0.9701, 0.1686, 0.9913], ["Se", 0.9651, 0.1616, 0.1214], ["Mo", 0.469, 0.8344, 0.0579], ["Se", 0.1332, 0.4989, 0.9944], ["Se", 0.135, 0.4995, 0.1241], ["Mo", 0.4688, 0.3346, 0.0597], ["Se", 0.1392, 0.0014, 0.9927], ["Se", 0.1335, 0.0004, 0.1241], ["Mo", 0.6362, 0.6661, 0.0577], ["Se", 0.3037, 0.3346, 0.9931], ["Se", 0.2991, 0.3329, 0.1238], ["Mo", 0.8007, 0.0007, 0.0553], ["Se", 0.4713, 0.6676, 0.9936], ["Se", 0.4707, 0.6681, 0.1235], ["Mo", 0.6356, 0.1671, 0.0593], ["Se", 0.3012, 0.8353, 0.9936], ["Se", 0.3033, 0.8332, 0.1245], ["Mo", 0.8026, 0.5009, 0.0588], ["Se", 0.4674, 0.1668, 0.9949], ["Se", 0.4699, 0.1679, 0.1252], ["Mo", 0.9713, 0.8347, 0.0573], ["Se", 0.635, 0.4983, 0.9932], ["Se", 0.6365, 0.5022, 0.1245], ["Mo", 0.968, 0.3321, 0.0588], ["Se", 0.6325, 0.0022, 0.9917], ["Se", 0.6372, 0.9992, 0.1228], ["O", 0.1134, 0.0993, 0.7857], ["Hf", 0.7308, 0.488, 0.3646], ["Hf", 0.6841, 0.6437, 0.5152], ["Pr", 0.3673, 0.6881, 0.3229], ["N", 0.5681, 0.5107, 0.3697], ["Hf", 0.6655, 0.9905, 0.2776], ["O", 0.864, 0.6865, 0.8233], ["N", 0.93, 0.9429, 0.6713], ["O", 0.3793, 0.5421, 0.2671], ["O", 0.9046, 0.5632, 0.4067], ["Pr", 0.9416, 0.9159, 0.3011], ["N", 0.4407, 0.735, 0.7851], ["O", 0.4445, 0.8802, 0.2665], ["O", 0.007, 0.156, 0.4341], ["N", 0.2955, 0.0745, 0.6523], ["O", 0.8318, 0.2726, 0.5269], ["N", 0.7232, 0.7644, 0.4533], ["O", 0.9434, 0.292, 0.8304], ["Pr", 0.0873, 0.8601, 0.6691], ["O", 0.8461, 0.0257, 0.258], ["O", 0.1203, 0.8618, 0.4935], ["O", 0.9468, 0.5676, 0.6061], ["Pr", 0.9571, 0.9374, 0.4694], ["O", 0.6748, 0.0201, 0.598], ["Pr", 0.2351, 0.3149, 0.264], ["O", 0.4594, 0.6535, 0.4001], ["Hf", 0.6688, 0.7265, 0.3763], ["O", 0.8151, 0.739, 0.2373], ["O", 0.2034, 0.4116, 0.4675], ["Hf", 0.4019, 0.4483, 0.4178], ["N", 0.3228, 0.6863, 0.8966], ["Hf", 0.6314, 0.0893, 0.5332], ["Hf", 0.5104, 0.7499, 0.8583], ["O", 0.1052, 0.3546, 0.5681], ["O", 0.4428, 0.0955, 0.4668], ["O", 0.8242, 0.9461, 0.3727], ["Hf", 0.1911, 0.97, 0.8158], ["N", 0.3606, 0.59, 0.6041], ["O", 0.0133, 0.2663, 0.2291], ["O", 0.6287, 0.3161, 0.8842], ["O", 0.4105, 0.381, 0.8367], ["Pr", 0.8995, 0.1257, 0.6194], ["N", 0.6628, 0.9444, 0.8535], ["N", 0.1298, 0.8322, 0.7575], ["O", 0.611, 0.7556, 0.5502], ["O", 0.8419, 0.1345, 0.7204], ["Hf", 0.2988, 0.2804, 0.7802], ["O", 0.3693, 0.2596, 0.4348], ["Hf", 0.5345, 0.3137, 0.4885], ["O", 0.164, 0.5683, 0.3709], ["O", 0.3236, 0.2942, 0.574], ["Hf", 0.8507, 0.4341, 0.4694], ["O", 0.6632, 0.3261, 0.4236], ["Hf", 0.2899, 0.7783, 0.7627], ["O", 0.8761, 0.3093, 0.645], ["O", 0.4405, 0.3342, 0.2401], ["Hf", 0.5069, 0.0596, 0.4026], ["O", 0.3609, 0.1353, 0.7848], ["O", 0.9461, 0.0857, 0.5323], ["O", 0.1163, 0.6217, 0.8101], ["O", 0.6188, 0.6127, 0.7472], ["O", 0.1036, 0.221, 0.6768], ["Pr", 0.5918, 0.5571, 0.2644], ["N", 0.4818, 0.4877, 0.4961], ["Hf", 0.5143, 0.7974, 0.6015], ["O", 0.9599, 0.2505, 0.3407], ["Pr", 0.1305, 0.7449, 0.4192], ["Pr", 0.5267, 0.2043, 0.2687], ["Pr", 0.3181, 0.0003, 0.553], ["N", 0.4546, 0.8928, 0.5423], ["O", 0.8789, 0.6763, 0.7057], ["N", 0.5545, 0.2072, 0.5517], ["Hf", 0.7646, 0.7658, 0.7079], ["Hf", 0.4428, 0.1365, 0.7125], ["Hf", 0.8349, 0.121, 0.3914], ["N", 0.248, 0.3339, 0.3609], ["O", 0.7973, 0.4395, 0.7799], ["O", 0.8761, 0.7668, 0.5443], ["Hf", 0.081, 0.44, 0.7908], ["O", 0.412, 0.1214, 0.3505], ["Hf", 0.9755, 0.0741, 0.7306], ["Pr", 0.732, 0.371, 0.6075], ["O", 0.1631, 0.803, 0.5936], ["Pr", 0.6268, 0.9519, 0.7552], ["O", 0.6099, 0.789, 0.309], ["Pr", 0.8457, 0.8656, 0.8574], ["O", 0.1708, 0.0988, 0.2982], ["O", 0.6927, 0.4127, 0.2944], ["N", 0.7294, 0.4817, 0.5135], ["O", 0.6083, 0.79, 0.673], ["O", 0.2259, 0.41, 0.7679], ["N", 0.6277, 0.2673, 0.6865], ["Pr", 0.0971, 0.5047, 0.6386], ["Pr", 0.7288, 0.182, 0.8628], ["Hf", 0.0063, 0.6988, 0.5471], ["O", 0.6616, 0.0427, 0.4512], ["O", 0.8177, 0.8985, 0.7673], ["Hf", 0.2481, 0.1393, 0.3719], ["Pr", 0.6367, 0.493, 0.8234], ["Hf", 0.9518, 0.6334, 0.7726], ["O", 0.6312, 0.6748, 0.8703], ["O", 0.0714, 0.9377, 0.8742], ["Hf", 0.3128, 0.4481, 0.5465], ["O", 0.9249, 0.3174, 0.4344], ["O", 0.6601, 0.0795, 0.3459], ["Hf", 0.2753, 0.2376, 0.6492], ["Hf", 0.0038, 0.2644, 0.5016], ["Hf", 0.7876, 0.2921, 0.7273], ["O", 0.425, 0.9494, 0.7235], ["O", 0.6495, 0.1178, 0.2327], ["O", 0.0359, 0.5853, 0.4931], ["N", 0.3958, 0.3316, 0.7093], ["O", 0.8091, 0.6923, 0.3417], ["O", 0.9939, 0.4519, 0.7268], ["O", 0.657, 0.1574, 0.7807], ["Pr", 0.5203, 0.8037, 0.4705], ["Hf", 0.1058, 0.3784, 0.3891], ["O", 0.384, 0.8632, 0.402], ["O", 0.105, 0.9533, 0.3927], ["Pr", 0.4152, 0.576, 0.7128], ["O", 0.2465, 0.6538, 0.7031], ["O", 0.3218, 0.9021, 0.8383], ["H", 0.9401, 0.1696, 0.2405], ["H", 0.9654, 0.3152, 0.2255], ["H", 0.4169, 0.8876, 0.2316], ["H", 0.8225, 0.7756, 0.2026], ["H", 0.2881, 0.6204, 0.9267], ["H", 0.2397, 0.6645, 0.8747], ["H", 0.3175, 0.8555, 0.8707], ["H", 0.5354, 0.275, 0.8946]]}, "definitions": "The barrier for holes is the channel's valence edge less the insulator's, and that for electrons is the insulator's conduction edge less the channel's. By our own rule, the glass's valence edge passes over one filled level for every 20 anions, which in oxides usually puts it 0.2 to 0.7 eV under the highest, and with nitrogen can put it further. Its conduction edge passes over up to as many empty levels that are spread over fewer than ten atoms.", "run_times": ["r²SCAN and HSE06 on the channel in our DFT code, 2 runs (3 to 12 atoms): 10 to 58 s each on 16 vCPUs (AMD EPYC).", "melt, quench and vibrations of the glass with PET-MAD, 6 runs (100 atoms): 880 to 1,924 s each on 4 vCPUs (AMD EPYC, Intel Xeon).", "r²SCAN relaxation of the glass in our DFT code, 6 runs (100 atoms): 159 to 1,098 s each on 16 vCPUs (AMD EPYC).", "levels of the glass in our DFT code, once with HSE06 and twice with dielectric-dependent PBE0, 6 runs (100 atoms): 478 to 856 s each on 16 vCPUs (AMD EPYC, Intel Xeon).", "melt and quench of the film with PET-MAD, 16 runs (130 atoms): 857 to 2,210 s each on 4 vCPUs (AMD EPYC, Intel Xeon).", "relaxation of the sheet on the film with PET-MAD and D3, 16 runs (166 atoms): 291 to 896 s each on 4 vCPUs (AMD EPYC, Intel Xeon).", "r²SCAN+rVV10 relaxation of the stack in our DFT code, 16 runs (166 atoms): 149 to 264 s each on 16 vCPUs (AMD EPYC, Intel Xeon)."]}